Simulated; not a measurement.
{"formula": "Ca2Zn3Al4Sn", "space_group": "P-4m2", "property": "optical response and colour of a metal", "method": {"name": "r²SCAN", "program": "dft", "known_error": "In our tests on 21 metals, its reflectance near 633 nm missed the measured one by 4 percentage points in the median, but by 19 to 28 in copper, TiN and AuAl₂, and in an earlier test by 38 in VN."}, "notes": ["The spectrum is that of independent particles, without local fields or spin–orbit coupling. The free electrons' damping isn't calculated, but taken as 0.1 eV. The transitions between bands are smeared by 0.1 eV, and their lifetimes, which would smooth peaks and dips, are left out.", "A reflectance is a flat surface's at normal incidence, and the colour is that of its mirror reflection in daylight. They and ε are means over polarisations. The film is free-standing and has that mean ε, and the sunlight is AM1.5G. The sphere is far smaller than the wavelength, and a value for a range is a mean over photon energy.", "The lowest plasmon is taken as the first energy at which ε₁ rises through zero with an ε₂ under 2, or under 5 if that zero is sharp. The strongest peak of energy loss can lie far higher. Over 8 eV ε₁ often grazes zero, so the plasmon can be many eV wide, and another zero could have counted. Its energy hasn't been tested against measurement."], "values": {"unscreened_plasma_energy_of_free_electrons_eV": 4.67, "least_unscreened_plasma_energy_over_polarisations_eV": 2.07, "polarisation_of_plasmon_and_onset": "across c", "lowest_plasmon_eV": 13.1, "interband_onset_eV": null, "reflectance_percent": {"450 nm": 65, "550 nm": 58, "633 nm": 59, "650 nm": 58}, "permittivity_at_633_nm": {"ε1": 8.8, "ε2": 34}, "interband_ε2": {"0.5 eV": 32, "0.75 eV": 25, "1 eV": 26, "1.25 eV": 19, "1.5 eV": 23, "2 eV": 34, "3 eV": 20, "5 eV": 5.1}, "colour_CIELAB": {"L*": 82, "a*": 2, "b*": -5, "C*": 5}, "sunlight_absorbed_by_an_opaque_piece_percent": 39, "daylight_through_a_10_nm_film_percent": 13, "width_of_hyperbolic_range_eV": 0.14, "absorption_of_a_small_sphere_in_water_um2_per_um3": {"400 to 700 nm": 8.8, "700 to 1350 nm": 5.3}, "mean_interband_ε2_from_800_to_2500_nm": 24}, "structure": {"cell": {"a": 4.229, "c": 11.383}, "sites": [["Ca", "2g", 0, 0.5, 0.2637], ["Zn", "1a", 0, 0, 0], ["Zn", "2g", 0, 0.5, 0.6331], ["Al", "1c", 0.5, 0.5, 0.5], ["Al", "1d", 0, 0, 0.5], ["Al", "2g", 0, 0.5, 0.85], ["Sn", "1b", 0.5, 0.5, 0]], "relaxed_in": "r²SCAN", "starting_structure": "a calculated one from the Alexandria database"}, "ground_state": {"method": "r²SCAN", "program": "dft", "energy_above_hull_meV_per_atom": 63, "magnetic_order": "none"}, "notes_on_the_results": {"notes": ["The free electrons' plasma energy is 4.67 eV (5.5 across c and 2.1 along c). The plasmon is given for light polarised across c, where the crystal conducts best. That polarisation's ε₁ first rises through zero at 1.35 eV, but with an ε₂ of 15 that is too damped to count as a plasmon. The lowest zero that is sharp, or has little loss, is the plasmon at 13.10 eV.", "Up to 8 eV, the mean ε₂ of the transitions between bands has a local peak of 34 at 2.0 eV. For light polarised across c, the ε₂ of the transitions between bands is already over 1 at 0.3 eV, the lowest energy that is looked at, so no onset is given. A clear window, in which it stays under 1 just above the plasmon, is looked for only where the plasmon lies under 5 eV.", "Between 0.5 and 5 eV, a small sphere of it in water absorbs with its most prominent peak at 1.32 eV, where its cross-section for each volume is 7.0 μm² per μm³ and ε is −1.3 + 15i for the polarisation that absorbs most. By 5 eV that cross-section has risen further, to 77. The sphere's plasmon needs ε₁ near −3.5 and a small ε₂.", "From 0.65 eV to 0.79 eV the crystal is hyperbolic: ε₁ is negative for one polarisation and positive for another, and in both larger in size than ε₂. The loss matters least at 0.75 eV, where ε is −35 + 31i across c and 31 + 28i along c. Its lower end is set by the positive ε₁, and just beyond it ε is 27 + 27i along c. Its upper end is set by the negative ε₁, and just beyond it ε is −29 + 30i across c."]}, "run_times": {"this_property": ["r²SCAN single point with independent-particle optics (10 atoms, 300 k-points, 75-point k-mesh for the optics, 111 bands, k·p interpolation between the k-points): 63 s on 4 vCPUs (AMD EPYC)."]}}